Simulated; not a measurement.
{"formula": "CrAu3", "space_group": "Pm-3m", "property": "magnetic ground state among collinear orders", "method": {"name": "r²SCAN", "program": "dft", "known_error": "On metals of V to Ni other than oxides and halides in our tests, it told rightly whether a magnet has a net moment or is an antiferromagnet in 82 of 96, made strong magnets' net moments 14% too large on average, and gave moments to 13 of 22 that have no magnetic order. Its competing phases and elements may have used any of our builds. Put on one zero, their energies agreed within 0.13 meV per atom in nine of ten, but about one magnetic run in fifty ended in another state."}, "notes": ["The moments are spins alone, and a site's is that within a sphere whose radius is about 0.4 of its atom's shortest bond.", "The values with spin–orbit coupling rest on a further run, with no atom moved and the spins started along c. All the others leave it out.", "Moments that are too large can reverse the polarisation's sign, as they do in iron.", "r²SCAN puts the magnetic metals Cr, Fe and Co too low in energy beside many of their compounds, so one that has been made can seem unstable, most of all where that element is among its competing phases.", "In our tests r²SCAN made most magnetic metals' net moments too large, a few by over half. A weak moment can be several times too large, and even a large one may not be real."], "caution": "Some of these results are doubtful; see the notes after them.", "structure": {"cell": {"a": 4.089}, "sites": [["Cr", "1a", 0, 0, 0], ["Au", "3c", 0, 0.5, 0.5]], "relaxed_in": "r²SCAN", "starting_structure": "a calculated one from the Open Quantum Materials Database"}, "values": {"magnetic_order": "ferromagnetic", "kind_of_order_is_decided_in_this_method": true, "net_moment_μB_per_formula_unit": 4.61, "magnetisation_T": 0.79, "site_moments_μB": {"Cr": 3.93, "Au": 0.12}, "spin_polarisation_at_fermi_level_percent": -22, "with_spin_orbit": {"sizes_of_spin_moments_μB": {"Cr": 3.91}, "net_spin_moment_μB_per_formula_unit": 4.6}, "without_it_on_the_same_k_points": {"sizes_of_spin_moments_μB": {"Cr": 3.93}, "net_spin_moment_μB_per_formula_unit": 4.61}, "list_of_orders": [{"order": "parallel spins", "energy_meV_per_magnetic_atom": 0}, {"order": "spins opposed in 1/6 of the Cr–Cr pairs at 4.09 Å", "energy_meV_per_magnetic_atom": 60}, {"order": "spins opposed in 2/3 of the Cr–Cr pairs at 4.09 Å", "energy_meV_per_magnetic_atom": 67}, {"order": "spins opposed in all of the Cr–Cr pairs at 4.09 Å", "energy_meV_per_magnetic_atom": 79}]}, "ground_state": {"method": "r²SCAN", "program": "dft", "energy_above_hull_meV_per_atom": 31}, "notes_on_the_results": {"notes": ["By their coarse meshes of k-points, the list's energies can be several meV off.", "The polarisation is averaged over about 0.1 eV, and is negative since it favours the minority spin.", "Another structure of this formula, one from Alexandria in space group I4/mmm, lies 26 meV per atom below the crystal.", "This is the lowest state found from five collinear starts. The list's distances and energies, per Cr, are from rougher runs with fewer k-points, on the structure relaxed from parallel spins. With the two compared states relaxed and with the full k-points, the best other state (spins opposed in 2/3 of the pairs at 4.09 Å) lies 63 meV per Cr higher. The list leaves out further states, from +100 up."]}}